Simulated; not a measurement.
{"formula": "RbCuPuTe3", "space_group": "Cmcm", "property": "Bader charges", "method": {"name": "r²SCAN+rVV10, with Bader's analysis of the density", "program": "our DFT code", "known_error": "In our tests on over 100 crystals, our DFT code's and VASP's mean charges of an element differed by 0.01 e in the median, and by about 0.3 e at most, in perchlorates, where our DFT code's match a calculation with all the electrons."}, "notes": ["A Bader charge is not an oxidation state: in a salt it's usually smaller, and in an alloy it also counts how the atoms share the space.", "Our own script averages the atoms' charges, and gives any maximum of the density on a bond between two like atoms of a non-metal or metalloid to those atoms.", "The values leave out spin–orbit coupling.", "The remaining notes are on the crystal's structure and ground state.", "A partly filled 5f shell has several states in r²SCAN, and a calculation can end in one that is up to 0.1 eV per atom above the lowest, with another gap and another ranking of the magnetic orders.", "The ground state's band edges weren't searched for again with spin–orbit coupling, so its gap with that may be too wide. The ground state's two gaps alone don't show whether spin–orbit coupling has inverted the bands.", "r²SCAN+rVV10 can choose the wrong magnetic order, or give one to a crystal that really has none."], "caution": "The crystal's structure or ground state is in some doubt; see the notes after the results.", "values": {"mean_charges_e": {"Rb": 0.8, "Cu": 0.19, "Pu": 1.6, "Te": -0.86}, "mean_basin_volumes_Å3": {"Rb": 28.6, "Cu": 16.4, "Pu": 21.5, "Te": 43.5}}, "structure": {"cell": {"a": 4.383, "b": 15.784, "c": 11.393}, "sites": [["Rb", "4c", 0, 0.2549, 0.25], ["Cu", "4c", 0, 0.5338, 0.25], ["Pu", "4a", 0, 0, 0], ["Te", "4c", 0, 0.9369, 0.25], ["Te", "8f", 0, 0.3729, 0.5619]], "relaxed_in": "r²SCAN+rVV10", "starting_structure": "a calculated one from the Open Quantum Materials Database"}, "ground_state": {"method": "r²SCAN+rVV10", "program": "our DFT code", "energy_above_hull_meV_per_atom": 0, "magnetic_order": "antiferromagnetic"}, "notes_on_the_results": {"notes": ["The remaining notes are on the crystal's structure and ground state.", "The ground state's moments on plutonium are the spins alone, without the orbital moments that spin–orbit coupling brings. The real moments on plutonium, and their order, may be quite different, or they may vanish.", "In r²SCAN+rVV10, a gap as narrow as this crystal's is often half the real one, or less."]}, "run_times": {"this_property": ["Our DFT code, r²SCAN+rVV10 single point with Bader charges (24 atoms, 60 k-points, spin-polarised): 7.9 min on 32 vCPUs (Intel Xeon)."]}}